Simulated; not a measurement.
{"step": "Al(CH3)2Cl2* → Al(CH3)2Cl* + Cl*", "face": "RhAl(110)", "about": "Part of a network of reactions for the thermal atomic layer deposition of RhAl on itself. The slab was cut from the crystal at rev-vdW-DF2's lattice (a = 2.990 Å), and is 6.4 Å thick, with its lowest 50% of atoms held and Al and Rh outermost. In rev-vdW-DF2 it had the lowest surface energy of 8 endings of 5 low-index faces that aren't polar, each in its smallest cell, at chemical potentials midway between those of the film's equilibria with its two neighbouring solids. In rev-vdW-DF2's tests of this slab with Cl, CO and an adatom, a finer k-mesh than the energies' moved an energy of adsorption by up to 0.04 eV (2.3%), a wider cell (where the site was the same) by 0.009 eV (0.5%), and more held layers by 0.06 eV (3.7%), where the percentages are of those energies' mean size.", "method": "Plane-wave PAW DFT in our DFT code. rev-vdW-DF2 made the structures and vibrations, from starts that learned potentials proposed, and r²SCAN+rVV10, optB88-vdW and RPBE are single points on those structures. optB88-vdW is close kin to rev-vdW-DF2, so their agreement shows little, and RPBE has no dispersion, so it binds large fragments too weakly. A star marks what is adsorbed. Each fragment is alone in its cell on a clean face, where a film that grows is crowded and rough. Energies are electronic, with no zero-point energy unless they say so. The slab is Al32Rh32, with its lowest 32 atoms held, in a cell of 1.01 nm² by 25 Å, with a dipole correction. Its k-mesh is 2×2 shifted for structures and 3×3 for energies, which are extrapolated from a Gaussian smearing of 0.2 eV. Each energy had a search for lower electronic states. rev-vdW-DF2's also tested for a magnet, and the other methods have spin only where it found one. Wavenumbers are with the slab held still, so by the reduced mass the stretch of a bond to one of its atoms is too low, by up to about half where that atom is much the lighter. Reactants and products are each at their lowest found, and apart, from runs that aren't among those timed here. For a metal complex that any cycle doses, a whole silane, H2, O2, O3 and N2O, that is only among the forms in which it lands from the gas. Atoms count as bonded within 1.22 times the sum of their covalent radii plus 0.1 Å, and hollows of different stacking aren't told apart.", "search": "The learned potential PET-MAD began 18 scans and 40 guesses with the bonds half made, and refined the lowest, which it also tried at 24 other places. Another learned potential climbed from 32 copies of the lowest tops. DFT tried 2 of the lowest paths, and a lower one may exist. Moves between sites and conformers are taken to be faster than the step. One calculator jumped between all these structures, which is the likely cause of any warning on its trajectory's energy.", "known_errors": ["Against 15 barriers of small molecules on Ru, Rh, Ir and NiAl, derived from measurements (three are those of functionals that match molecular beams, one of them RPBE), the mean absolute error was 0.41 eV (46% of the mean size) in rev-vdW-DF2, 0.50 (55%) in r²SCAN+rVV10, 0.35 (39%) in optB88-vdW and 0.16 (18%) in RPBE. On average rev-vdW-DF2 put the 7 from the gas 0.56 eV (77%) too low, the 5 splittings on the surface 0.29 eV (31%) too low and the 3 recombinations 0.28 eV (22%) too high. In rev-vdW-DF2, 29 differences between them of over 0.2 eV (0.87 on average) were 58% off, and 86% had the right sign. So rev-vdW-DF2 missed our pass mark (0.2 eV and 25%, with differences under 50% off and 85% right in sign). RPBE met it. Trends between faces are barely tested. No measured case had a halogen, a precursor or a large ligand, or was on Mo or a silicide.", "In all 26 whole reactions that were checked against tabulated enthalpies (of metal halides, carbonyls and RuO₄), all four methods put the way from the gaseous precursor to the film too far uphill, by a mean 1.6 to 1.9 eV a molecule (47% to 57% of the mean size). Their spread doesn't show this error, and how it's shared among the steps is unknown.", "A random 162 steps were searched again on PET-MAD alone, about three times as hard and from another seed. In rev-vdW-DF2 its top was over 0.1 eV lower (about 14% of a typical barrier) in 24, and that much higher in 11. Only 10 of the lower ones were converged saddles that lead to the products, and those were at most 0.5 eV lower.", "As a test of the program alone, VASP made r²SCAN+rVV10 single points on the same structures for 1099 steps of smaller fragments without spin. Its barriers differed from our DFT code's by a mean 0.004 eV (0.6% of their mean size), and by at most 0.03."], "outcome": "In DFT a rough band between a minimum of the reactants and one of the products showed no saddle above both, so the top is the highest minimum on it.", "top_above_the_reactants_eV": {"rev-vdW-DF2": 0.11, "r²SCAN+rVV10": 0.0, "optB88-vdW": 0.3, "RPBE": 0.46, "range": "0.46 eV, 211% of their mean size (0.30 eV without RPBE)"}, "reaction_energy_eV": {"rev-vdW-DF2": -0.44, "r²SCAN+rVV10": -0.53, "optB88-vdW": -0.29, "RPBE": -0.18, "range": "0.35 eV, 97% of their mean size (0.24 eV without RPBE)", "signs": "agree"}, "rates": {"about": "By transition-state theory, at kT/h over the highest in free energy of the top and the two sides, with no tunnelling, diffusion or count of equivalent paths. Where two fragments meet, a constant is per site, and is to be multiplied by both coverages. The adsorbate's atoms vibrate harmonically on a rigid slab, with imaginary modes and those under 50 cm⁻¹ raised to that, which understates the entropy of what is loosely bound.", "°C": [200, 300, 400], "forward": {"rev-vdW-DF2_zero_point_change_to_the_top_eV": 0.02, "rev-vdW-DF2_prefactor_over_the_top_at_300_°C_per_s": "7.2e+11", "log10_rate_constant_per_s": {"rev-vdW-DF2": [10.4, 10.7, 10.9], "r²SCAN+rVV10": [11.6, 11.7, 11.8], "optB88-vdW": [8.4, 9.1, 9.5], "RPBE": [6.7, 7.7, 8.3], "range": [4.9, 4.0, 3.5], "range_without_RPBE": [3.2, 2.6, 2.3]}}, "backward": {"rev-vdW-DF2_zero_point_change_to_the_top_eV": 0.01, "rev-vdW-DF2_prefactor_over_the_top_at_300_°C_per_s": "7.3e+12", "log10_rate_constant_per_s": {"rev-vdW-DF2": [6.8, 7.9, 8.7], "r²SCAN+rVV10": [7.1, 8.1, 8.9], "optB88-vdW": [6.4, 7.6, 8.4], "RPBE": [5.8, 7.1, 8.0], "range": [1.3, 1.0, 0.9], "range_without_RPBE": [0.7, 0.5, 0.5]}}}, "in_rev-vdW-DF2": {"apart": {"Al(CH3)2Cl2*": "Cl to 1 Rh (×2)", "Al(CH3)2Cl*": "Al to 2 Al and 2 Rh; C to 1 Rh; Cl to 1 Al", "Cl*": "Cl to 1 Al and 2 Rh"}, "along_the_path": {"before": {"eV_against_the_top_on_the_structures_mesh": -0.03, "parting_Al1–Cl11_Å": 2.61, "bonded": "Al to 1 Al and 2 Rh; C to 1 Al and 1 Rh; H to 1 Al; Cl to 1 Rh; Cl to 1 Al and 1 Rh"}, "top": {"eV_against_the_top_on_the_structures_mesh": 0.0, "parting_Al1–Cl11_Å": 3.22, "bonded": "Al to 1 Al and 2 Rh; C to 1 Rh; Cl to 1 Rh; Cl to 1 Al and 2 Rh"}, "after": {"eV_against_the_top_on_the_structures_mesh": 0.0, "parting_Al1–Cl11_Å": 3.22, "bonded": "Al to 1 Al and 2 Rh; C to 1 Rh; Cl to 1 Rh; Cl to 1 Al and 2 Rh"}}, "at_the_top": {"bonds_to_the_slab_Å": {"Al1–Rh(s)": [2.46, 2.8], "Al1–Al(s)": [2.82], "C6–Rh(s)": [2.29], "Cl10–Rh(s)": [2.65], "Cl11–Al(s)": [2.44], "Cl11–Rh(s)": [2.56, 2.65]}, "own_bonds_Å": {"Al1–C2": 1.96, "Al1–C6": 2.31, "Al1–Cl10": 2.26}, "bader_charge_e": -0.43, "bader_charges_e": {"Al1": 2.08, "C2": -0.69, "C6": -0.43, "Cl10": -0.73, "Cl11": -0.63}, "work_function_eV": {"clean": 5.05, "with_it": 4.71}, "d_band_centre_of_the_bonded_atoms_when_clean_eV": -1.61, "largest_move_of_a_slab_atom_Å": 0.26, "wavenumbers_cm-1": "29 66 80 91 115 137 142 158 166 197 201 222 238 270 345 366 629 671 678 703 757 1184 1260 1383 1399 1403 1433 2801 2817 2933 3010 3022 3027", "structure_Å": "Al1 0.00 0.00 2.13; C2 -0.88 0.15 3.87; H3 -1.93 -0.19 3.83; H4 -0.35 -0.45 4.62; H5 -0.88 1.20 4.22; C6 -0.01 -2.31 2.07; H7 -0.95 -2.45 2.62; H8 0.74 -1.88 2.78; H9 0.43 -3.33 2.01; Cl10 2.05 0.87 2.47; Cl11 -2.42 2.11 1.85; Al(s) -1.27 1.19 -0.10; Rh(s) -0.42 -1.29 0.07; Rh(s) 1.28 1.20 -0.05; Rh(s) -2.22 3.65 -0.19; Rh(s) -3.88 1.26 -0.18"}}, "notes": ["Another path has a saddle in rev-vdW-DF2, at +0.25 eV from this top."], "run_times": ["a search for a fragment's poses with the learned potential PET-MAD (75 atoms): 365 s on 16 vCPUs (AMD EPYC).", "a search for a step's saddles with the learned potential PET-MAD (75 atoms): 656 s on 16 vCPUs (Intel Xeon).", "rev-vdW-DF2 search for a saddle and its ends in our DFT code, with the learned potential PET-MAD choosing the steps, 2 runs (75 atoms): 789 to 886 s each on 16 vCPUs (AMD EPYC, Intel Xeon).", "rev-vdW-DF2 relaxation of a slab in our DFT code (64 atoms): 21 s on 16 vCPUs (AMD EPYC).", "rev-vdW-DF2 single point on a slab in our DFT code, with a search for lower electronic states, 3 runs (64 to 75 atoms): 12 to 170 s each on 16 vCPUs (AMD EPYC).", "r²SCAN+rVV10 single point on a slab in our DFT code, with a search for lower electronic states, 2 runs (64 to 75 atoms): 72 to 84 s each on 16 vCPUs (AMD EPYC).", "optB88-vdW single point on a slab in our DFT code, with a search for lower electronic states, 2 runs (64 to 75 atoms): 21 to 60 s each on 16 vCPUs (AMD EPYC).", "RPBE single point on a slab in our DFT code, with a search for lower electronic states, 2 runs (64 to 75 atoms): 18 to 22 s each on 16 vCPUs (AMD EPYC).", "searches for saddles and their ends with a learned potential, and not DFT (75 atoms): 23 s on one shared H100.", "rev-vdW-DF2 force constants of an adsorbate by finite differences in our DFT code, 2 runs (75 atoms): 276 to 1,419 s each on 16 vCPUs (AMD EPYC, Intel Xeon)."]}